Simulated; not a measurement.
{"subject": "Diffusion of O along the Σ19 (331)[1-10] symmetric tilt boundary of Al (fcc)", "series": ["Solutes and the host's own atoms diffusing along the Σ19 (331)[1-10] symmetric tilt boundary of Al (fcc), in which the moving element changes", "Diffusion of O along grain boundaries of Al (fcc), in which the boundary changes", "Diffusion of O along the Σ19 (331)[1-10] symmetric tilt boundary of metals, in which the host changes"], "method": "Plane-wave PAW r²SCAN, at a cutoff of 540 eV, with no spin–orbit coupling, zero-point energy, tunnelling or entropy. The periodic cell has 150 sites and one defect, 9.4 Å from its images. Its size is fixed, as are the atoms at its second boundary, 14.2 Å away. The perfect crystal's cell has 108 sites, and meshes that are about as dense. A learned potential proposed the defect's forms and the hops between them, some of several atoms at once, within about 4.5 Å of the boundary. An optimiser of ours then relaxed on r²SCAN's forces the forms that might be lowest, and the forms and saddles of the lowest routes, aiming at 0.03 eV/Å, on 4 k-points and with a Gaussian smearing of 0.25 eV. Those runs had no spin. Hops in which atoms pass from site to site in a ring round the cell were left out. Each relaxed hop was traced from end to end, in steps that move no atom by more than about 1 Å, so a short one may have no points but its ends and its top. No frequencies were calculated. Each energy is a single point on 22 k-points, with a search for lower electronic states, extrapolated from a smearing of 0.15 eV. There the program solves a few k-points and interpolates to the rest, and the search's trials take a coarser mesh. The other methods are such single points on r²SCAN's deciding structures, on 22 k-points, scaled to their own volume of Al: PBEsol (510 eV, lengths × 1.0048) and RPBE (510 eV, lengths × 1.0177). Lengths, charges and moments are r²SCAN's. A route is a chain of hops that carries O on without end, at least partly along the named direction, and its migration barrier is its highest point over that defect's lowest form. Each activation energy counts from the lowest state in its own cell, so where the boundary binds the mover it can have a higher one than the crystal and still carry more. An activation energy adds the cost of forming that defect from the lowest state of O in the same cell, with the host's atoms taken from or given to the perfect crystal. O was made to travel only as an interstitial.", "known_errors": "In random cases without a gap, a second search, twice as hard and on another potential, changed the easiest direction's value by 0.03 eV on average (2% of the mean value), and by over 0.1 eV in 4 of 32, and the other direction's by 0.02 eV on average (1% of the mean value), and by over 0.1 eV in 3 of 32. In tests, mostly of metals' grain boundaries, a new search in a cell of about twice the area changed the easiest direction's value by 0.15 eV on average (8% of the mean value), and by over 0.1 eV in 7 of 12, and the other direction's by 0.13 eV on average (6% of the mean value), and by over 0.1 eV in 3 of 11. One ordered boundary or interface at 0 K isn't a real one, which is more disordered and has many routes.", "lab_check": "This sort missed its lab check, of activation energies in metals. Differences between guests in one metal were off by 0.41 eV, or 148% of their measured size. Differences between metals' self-diffusion were off by 0.50 eV, or 54% of their measured size. Most guests' measurements are of the triple product, which includes segregation, and were compared with the route's top over the guest in the perfect crystal. The median of three of our higher-energy boundaries stood for a polycrystal. Each was taken in its easiest direction, though a real polycrystal needs the harder ones too.", "clean_boundary": {"method": "r²SCAN", "crystal": "fcc", "sigma": 19, "disorientation_deg": 26.53, "energy_J_m2": 0.6, "excess_volume_A": 0.47, "work_of_separation_J_m2": 1.59, "roomiest_hole_radius_A": 2.24, "roomiest_hole_radius_in_the_bulk_A": 2.0, "repeat_in_coincidence_cells": 1, "found_by": "A search of 1,290 trials on interatomic potentials, ranked by the learned PET-MAD, varied the grains' slide, the boundary's number of atoms and its repeat, at the crystal's composition. r²SCAN relaxed the lowest candidates, and this is the lowest of those that ended soundly, or the simplest that ties with it. Another form lies within 3% of its energy."}, "doubts": ["Some of these results are doubtful; see the notes after them."], "in_the_perfect_crystal": [{"defect": "O on a site", "searched": {"PET-MAD": {"starts": 5, "forms": 1}, "r²SCAN": {"forms": 1}}, "forms": [{"form": "A", "O": {"neighbours_A": {"Al": [1.79, 1.8, 1.8]}, "next_atom_beyond_those_A": 3.31, "Voronoi_volume_A3": 13.9, "from_the_nearest_Al_site_A": 1.72}, "over_the_lowest_form_eV": {"r²SCAN": 0.0}}], "lowest_form_over_the_lowest_state_of_O_here_eV": {"r²SCAN": 0.62, "PBEsol": 0.69, "RPBE": 0.5}}, {"defect": "O as an interstitial", "searched": {"PET-MAD": {"starts": 19, "forms": 1, "paths": 5}, "r²SCAN": {"forms": 1, "paths": 1}}, "forms": [{"form": "A", "O": {"neighbours_A": {"Al": [1.86, 1.86, 1.86, 1.87]}, "next_atom_beyond_those_A": 3.32, "Voronoi_volume_A3": 10.1}, "over_the_lowest_form_eV": {"r²SCAN": 0.0}}], "lowest_form_over_the_lowest_state_of_O_here_eV": {"r²SCAN": 0.0, "PBEsol": 0.0, "RPBE": 0.0}, "main_hops": [{"hop": 1, "between_forms": ["A", "A"], "atoms_that_move_A": [["O", 2.0]], "O_at_the_top": {"neighbours_A": {"Al": [1.8, 1.8, 2.08, 2.08]}, "next_atom_beyond_those_A": 2.84, "Voronoi_volume_A3": 9.9}, "top_over_its_two_ends_eV": {"r²SCAN": [1.24, 1.24]}, "top_over_the_lowest_form_eV": {"r²SCAN": 1.24}}], "lowest_route_in_any_direction": {"hops_in_a_repeat": 2, "repeat_A": 2.83, "highest_hop": 1, "migration_barrier_eV": {"r²SCAN": 1.24, "PBEsol": 1.04, "RPBE": 1.01}}}], "at_the_boundary": [{"defect": "O on a site", "searched": {"PET-MAD": {"starts": 21, "forms": 6}, "r²SCAN": {"forms": 2}}, "forms": [{"form": "A", "O": {"height_A": 0.0, "neighbours_A": {"Al": [1.8, 1.82, 1.82]}, "next_atom_beyond_those_A": 3.41, "Voronoi_volume_A3": 15.7, "from_the_nearest_Al_site_A": 1.59}, "over_the_lowest_form_eV": {"r²SCAN": 0.0}}, {"form": "B", "O": {"height_A": 0.23, "neighbours_A": {"Al": [1.8, 1.8, 1.83]}, "next_atom_beyond_those_A": 3.3, "Voronoi_volume_A3": 15.2, "from_the_nearest_Al_site_A": 1.66}, "over_the_lowest_form_eV": {"r²SCAN": 0.09}}], "lowest_form_over_the_lowest_state_of_O_here_eV": {"r²SCAN": 0.55, "PBEsol": 0.65, "RPBE": 0.43}}, {"defect": "O as an interstitial", "searched": {"PET-MAD": {"starts": 67, "forms": 21, "paths": 559}, "r²SCAN": {"forms": 15, "paths": 13, "further_tops_looked_at": 39}}, "forms": [{"form": "A", "O": {"height_A": 0.0, "neighbours_A": {"Al": [1.88, 1.88, 1.96, 1.96]}, "next_atom_beyond_those_A": 3.44, "Voronoi_volume_A3": 11.9}, "over_the_lowest_form_eV": {"r²SCAN": 0.0}}, {"form": "B", "O": {"height_A": 1.53, "neighbours_A": {"Al": [1.87, 1.87, 1.89, 1.98]}, "next_atom_beyond_those_A": 3.3, "Voronoi_volume_A3": 11.2}, "over_the_lowest_form_eV": {"r²SCAN": 0.29}}, {"form": "C", "O": {"height_A": 0.0, "neighbours_A": {"Al": [1.85, 1.85, 1.92, 1.93]}, "next_atom_beyond_those_A": 3.31, "Voronoi_volume_A3": 10.5}, "over_the_lowest_form_eV": {"r²SCAN": 0.52}}, {"form": "D", "O": {"height_A": 1.04, "neighbours_A": {"Al": [1.78, 1.81, 1.81]}, "next_atom_beyond_those_A": 3.01, "Voronoi_volume_A3": 12.7}, "over_the_lowest_form_eV": {"r²SCAN": 0.69}}, {"form": "E", "O": {"height_A": 0.67, "neighbours_A": {"Al": [1.83, 1.91, 1.93, 1.98]}, "next_atom_beyond_those_A": 3.15, "Voronoi_volume_A3": 11.6}, "over_the_lowest_form_eV": {"r²SCAN": 0.86}}], "lowest_form_over_the_lowest_state_of_O_here_eV": {"r²SCAN": 0.0, "PBEsol": 0.0, "RPBE": 0.0}, "main_hops": [{"hop": 1, "between_forms": ["D", "E"], "atoms_that_move_A": [["O", 0.64]], "O_at_the_top": {"height_A": 0.76, "neighbours_A": {"Al": [1.82, 1.86, 1.89, 2.25]}, "next_atom_beyond_those_A": 3.1, "Voronoi_volume_A3": 11.9}, "top_over_its_two_ends_eV": {"r²SCAN": [0.18, 0.01]}, "top_over_the_lowest_form_eV": {"r²SCAN": 0.87}}, {"hop": 2, "between_forms": ["E", "B"], "atoms_that_move_A": [["O", 2.7]], "O_at_the_top": {"height_A": 0.58, "neighbours_A": {"Al": [1.8, 1.89, 1.9, 2.37]}, "next_atom_beyond_those_A": 3.1, "Voronoi_volume_A3": 12.0}, "top_over_its_two_ends_eV": {"r²SCAN": [0.19, 0.76]}, "top_over_the_lowest_form_eV": {"r²SCAN": 1.05}}, {"hop": 3, "between_forms": ["A", "C"], "atoms_that_move_A": [["O", 2.04]], "O_at_the_top": {"height_A": 0.42, "neighbours_A": {"Al": [1.8, 1.8, 1.95]}, "next_atom_beyond_those_A": 2.55, "Voronoi_volume_A3": 11.3}, "top_over_its_two_ends_eV": {"r²SCAN": [1.2, 0.68]}, "top_over_the_lowest_form_eV": {"r²SCAN": 1.2}}, {"hop": 4, "between_forms": ["B", "A"], "atoms_that_move_A": [["O", 2.06]], "O_at_the_top": {"height_A": 0.76, "neighbours_A": {"Al": [1.75, 1.76]}, "next_atom_beyond_those_A": 2.45, "Voronoi_volume_A3": 13.3}, "top_over_its_two_ends_eV": {"r²SCAN": [0.96, 1.25]}, "top_over_the_lowest_form_eV": {"r²SCAN": 1.25}}, {"hop": 5, "between_forms": ["C", "E"], "atoms_that_move_A": [["O", 2.21]], "O_at_the_top": {"height_A": 0.41, "neighbours_A": {"Al": [1.78, 1.82, 1.86]}, "next_atom_beyond_those_A": 2.57, "Voronoi_volume_A3": 11.8}, "top_over_its_two_ends_eV": {"r²SCAN": [0.78, 0.44]}, "top_over_the_lowest_form_eV": {"r²SCAN": 1.3}}], "lowest_route_along_[1-10]": {"hops_in_a_repeat": 4, "repeat_A": {"[1-10]": 2.82, "[11-6]": 0.0}, "highest_hop": 2, "migration_barrier_eV": {"r²SCAN": 1.05, "PBEsol": 0.86, "RPBE": 0.83}}, "lowest_route_along_[11-6]": {"hops_in_a_repeat": 4, "repeat_A": {"[1-10]": 1.41, "[11-6]": 6.16}, "highest_hop": 5, "migration_barrier_eV": {"r²SCAN": 1.3, "PBEsol": 1.11, "RPBE": 1.03}}}], "result": {"in the perfect crystal": {"carried_in_r²SCAN_by": "O as an interstitial", "activation_energy_eV": {"r²SCAN": 1.24, "PBEsol": 1.04, "RPBE": 1.01}}, "along [1-10]": {"carried_in_r²SCAN_by": "O as an interstitial", "activation_energy_eV": {"r²SCAN": 1.05, "PBEsol": 0.86, "RPBE": 0.83}}, "along [11-6]": {"carried_in_r²SCAN_by": "O as an interstitial", "activation_energy_eV": {"r²SCAN": 1.3, "PBEsol": 1.11, "RPBE": 1.03}}, "segregation_energy_eV_negative_if_bound": {"r²SCAN": -0.55, "PBEsol": -0.42, "RPBE": -0.43}, "easiest_top_over_the_lowest_state_in_the_perfect_crystal_eV": {"r²SCAN": 0.49, "PBEsol": 0.44, "RPBE": 0.4}, "easiest_direction_less_the_perfect_crystal_eV": {"r²SCAN": -0.19, "PBEsol": -0.18, "RPBE": -0.17}, "agreement": "The methods agree on the sign. In r²SCAN, PBEsol and RPBE the activation energy is lower along the boundary. They span 0.02 eV, or 11% of the largest.", "with_the_segregation_energy_counted": {"about": "That difference plus the segregation energy is the change in the activation energy of the flux of O, while it's dilute and in equilibrium with the perfect crystal. A strongly bound one soon fills its sites, and then gains less.", "easiest_direction_less_the_perfect_crystal_eV": {"r²SCAN": -0.74, "PBEsol": -0.6, "RPBE": -0.6}, "agreement": "The methods agree on the sign. In r²SCAN, PBEsol and RPBE that flux has a lower activation energy along the boundary. They span 0.14 eV, or 19% of the largest."}, "log10_rates": {"about": "The common logarithm of (kT/h) exp(−E/kT), per second, with that activation energy as E. The prefactor is assumed, and entropies and correlation are left out, so it may be off by a few powers of ten.", "at_100_C": {"easiest direction": {"r²SCAN": -1.3, "PBEsol": 1.3, "RPBE": 1.7, "spread": 3.0}, "perfect crystal": {"r²SCAN": -3.9, "PBEsol": -1.2, "RPBE": -0.8, "spread": 3.1}}, "at_400_C": {"easiest direction": {"r²SCAN": 5.3, "PBEsol": 6.7, "RPBE": 6.9, "spread": 1.6}, "perfect crystal": {"r²SCAN": 3.9, "PBEsol": 5.4, "RPBE": 5.6, "spread": 1.7}}}}, "structures": {"of": "O as an interstitial, at the boundary, relaxed in r²SCAN", "cell_A": [[7.0616, -6.1562, 0.0], [7.0616, 6.1562, 0.0], [0.0, 0.0, 28.4413]], "boundary_at_z_A": 14.22, "symbols": "Al Al Al Al Al Al Al Al Al Al Al Al Al Al Al Al Al Al Al Al Al Al Al Al Al Al Al Al Al Al Al Al Al Al Al Al Al Al Al Al Al Al Al Al Al Al Al Al Al Al Al Al Al Al Al Al Al Al Al Al Al Al Al Al Al Al Al Al Al Al Al Al Al Al Al Al Al Al Al Al Al Al Al Al Al Al Al Al Al Al Al Al Al Al Al Al Al Al Al Al Al Al Al Al Al Al Al Al Al Al Al Al Al Al Al Al Al Al Al Al Al Al Al Al Al Al Al Al Al Al Al Al Al Al Al Al Al Al Al Al Al Al Al Al Al Al Al Al Al Al O", "lowest_form_A": [[1.41, 4.58, 0.0], [1.41, 0.63, 1.3], [0.0, 2.94, 1.92], [0.0, 2.94, 26.52], [1.41, 0.63, 27.14], [4.24, 4.58, 0.0], [4.24, 0.63, 1.3], [2.82, 2.94, 1.92], [2.82, 2.94, 26.52], [4.24, 0.63, 27.14], [7.06, 4.58, 0.0], [7.06, 0.63, 1.3], [5.65, 2.94, 1.92], [5.65, 2.94, 26.52], [7.06, 0.63, 27.14], [9.89, 4.58, 0.0], [9.89, 0.63, 1.3], [8.47, 2.94, 1.92], [8.47, 2.94, 26.52], [9.89, 0.63, 27.14], [12.71, 4.58, 0.0], [12.71, 0.63, 1.3], [11.3, 2.94, 1.92], [11.3, 2.94, 26.52], [12.71, 0.63, 27.14], [1.41, 5.14, 2.97], [1.41, 1.31, 3.93], [0.0, 3.56, 4.79], [1.42, 5.83, 5.72], [1.42, 1.95, 6.67], [0.01, 4.22, 7.54], [0.01, 0.34, 8.49], [1.43, 2.61, 9.43], [0.02, 4.86, 10.28], [0.03, 1.04, 11.27], [1.43, 3.24, 12.4], [0.02, 5.56, 12.92], [-0.11, 1.44, 14.22], [0.03, 5.56, 15.52], [1.43, 3.24, 16.04], [0.03, 1.03, 17.17], [0.02, 4.85, 18.16], [1.43, 2.61, 19.01], [0.01, 0.34, 19.95], [0.01, 4.22, 20.9], [1.42, 1.95, 21.77], [1.42, 5.83, 22.72], [0.0, 3.56, 23.65], [1.41, 1.31, 24.51], [1.41, 5.14, 25.47], [4.24, 5.14, 2.97], [4.24, 1.31, 3.93], [2.82, 3.56, 4.79], [4.24, 5.83, 5.72], [4.24, 1.96, 6.66], [2.83, 4.22, 7.54], [2.84, 0.34, 8.49], [4.24, 2.61, 9.42], [2.84, 4.85, 10.28], [2.84, 1.04, 11.27], [4.25, 3.21, 12.26], [2.85, 5.55, 12.92], [2.98, 1.45, 14.23], [2.85, 5.55, 15.52], [4.25, 3.21, 16.18], [2.84, 1.03, 17.17], [2.84, 4.85, 18.16], [4.24, 2.61, 19.02], [2.83, 0.34, 19.95], [2.83, 4.22, 20.9], [4.24, 1.96, 21.78], [4.24, 5.83, 22.72], [2.82, 3.56, 23.65], [4.24, 1.31, 24.51], [4.24, 5.14, 25.47], [7.06, 5.14, 2.97], [7.06, 1.31, 3.93], [5.65, 3.56, 4.79], [7.07, 5.84, 5.72], [7.06, 1.95, 6.66], [5.66, 4.22, 7.55], [5.66, 0.34, 8.49], [7.08, 2.62, 9.43], [5.67, 4.86, 10.28], [5.67, 1.01, 11.23], [7.08, 3.21, 12.28], [5.65, 5.49, 12.92], [5.71, 1.6, 14.22], [5.65, 5.49, 15.52], [7.08, 3.21, 16.16], [5.67, 1.01, 17.21], [5.67, 4.86, 18.16], [7.08, 2.61, 19.02], [5.66, 0.34, 19.95], [5.66, 4.22, 20.89], [7.06, 1.95, 21.78], [7.06, 5.83, 22.72], [5.65, 3.56, 23.65], [7.06, 1.31, 24.51], [7.06, 5.14, 25.47], [9.88, 5.14, 2.97], [9.88, 1.31, 3.93], [8.48, 3.56, 4.79], [9.89, 5.83, 5.72], [9.89, 1.95, 6.66], [8.48, 4.22, 7.55], [8.48, 0.34, 8.48], [9.9, 2.62, 9.42], [8.49, 4.87, 10.28], [8.49, 1.03, 11.23], [9.91, 3.21, 12.28], [8.49, 5.49, 12.92], [8.5, 1.61, 14.22], [8.5, 5.49, 15.52], [9.91, 3.21, 16.16], [8.49, 1.02, 17.21], [8.49, 4.87, 18.16], [9.9, 2.61, 19.02], [8.48, 0.34, 19.96], [8.48, 4.22, 20.89], [9.89, 1.95, 21.78], [9.89, 5.83, 22.72], [8.48, 3.56, 23.65], [9.88, 1.31, 24.51], [9.88, 5.14, 25.47], [12.71, 5.14, 2.97], [12.71, 1.31, 3.93], [11.3, 3.56, 4.79], [12.71, 5.83, 5.72], [12.72, 1.96, 6.66], [11.31, 4.22, 7.55], [11.31, 0.34, 8.49], [12.73, 2.61, 9.42], [11.31, 4.86, 10.28], [11.32, 1.01, 11.23], [12.73, 3.21, 12.26], [11.34, 5.5, 12.92], [11.29, 1.6, 14.22], [11.35, 5.49, 15.52], [12.73, 3.2, 16.18], [11.32, 1.01, 17.21], [11.31, 4.86, 18.16], [12.73, 2.61, 19.02], [11.31, 0.34, 19.95], [11.31, 4.22, 20.9], [12.72, 1.96, 21.78], [12.71, 5.83, 22.72], [11.3, 3.56, 23.65], [12.71, 1.31, 24.51], [12.71, 5.14, 25.47], [1.43, 2.52, 14.22]], "top_of_the_easiest_route_A": [[1.41, 4.58, 0.0], [1.41, 0.63, 1.3], [0.0, 2.94, 1.92], [0.0, 2.94, 26.52], [1.41, 0.63, 27.14], [4.24, 4.58, 0.0], [4.24, 0.63, 1.3], [2.82, 2.94, 1.92], [2.82, 2.94, 26.52], [4.24, 0.63, 27.14], [7.06, 4.58, 0.0], [7.06, 0.63, 1.3], [5.65, 2.94, 1.92], [5.65, 2.94, 26.52], [7.06, 0.63, 27.14], [9.89, 4.58, 0.0], [9.89, 0.63, 1.3], [8.47, 2.94, 1.92], [8.47, 2.94, 26.52], [9.89, 0.63, 27.14], [12.71, 4.58, 0.0], [12.71, 0.63, 1.3], [11.3, 2.94, 1.92], [11.3, 2.94, 26.52], [12.71, 0.63, 27.14], [1.41, 5.16, 2.97], [1.4, 1.34, 3.93], [-0.0, 3.59, 4.79], [1.4, 5.88, 5.71], [1.4, 2.01, 6.67], [-0.0, 4.29, 7.54], [-0.01, 0.41, 8.49], [1.42, 2.72, 9.41], [-0.02, 4.95, 10.29], [0.06, 1.16, 11.2], [1.39, 3.38, 12.35], [-0.04, 5.71, 12.9], [0.09, 1.68, 14.26], [0.13, 5.4, 15.49], [1.48, 3.11, 16.27], [0.07, 0.91, 17.21], [0.08, 4.77, 18.17], [1.49, 2.52, 19.04], [0.06, 0.26, 19.96], [0.06, 4.15, 20.9], [1.46, 1.9, 21.79], [1.45, 5.78, 22.72], [0.03, 3.52, 23.66], [1.44, 1.28, 24.52], [1.42, 5.13, 25.47], [4.23, 5.16, 2.98], [4.23, 1.35, 3.93], [2.82, 3.59, 4.79], [4.23, 5.89, 5.71], [4.22, 2.02, 6.67], [2.82, 4.3, 7.54], [2.81, 0.42, 8.52], [4.22, 2.72, 9.42], [2.81, 4.95, 10.29], [2.85, 1.24, 11.34], [4.22, 3.38, 12.58], [2.8, 6.01, 12.78], [2.88, 1.44, 14.36], [2.96, 5.25, 15.36], [4.36, 3.09, 16.3], [2.91, 0.89, 17.24], [2.91, 4.78, 18.14], [4.31, 2.52, 19.05], [2.89, 0.26, 19.98], [2.88, 4.15, 20.89], [4.29, 1.9, 21.79], [4.28, 5.78, 22.72], [2.85, 3.52, 23.66], [4.26, 1.28, 24.51], [4.25, 5.13, 25.47], [7.05, 5.16, 2.98], [7.05, 1.35, 3.92], [5.64, 3.59, 4.8], [7.05, 5.88, 5.72], [7.05, 2.02, 6.66], [5.63, 4.3, 7.55], [5.64, 0.42, 8.49], [7.02, 2.74, 9.4], [5.61, 4.93, 10.36], [5.61, 1.18, 11.25], [7.04, 3.34, 12.39], [5.79, 5.79, 12.92], [5.69, 1.61, 14.28], [5.76, 5.41, 15.51], [7.15, 3.14, 16.25], [5.76, 0.9, 17.22], [5.73, 4.77, 18.18], [7.14, 2.51, 19.03], [5.72, 0.26, 19.97], [5.71, 4.15, 20.9], [7.11, 1.89, 21.79], [7.1, 5.78, 22.73], [5.68, 3.52, 23.66], [7.09, 1.28, 24.52], [7.07, 5.13, 25.47], [9.88, 5.16, 2.97], [9.88, 1.34, 3.92], [8.46, 3.6, 4.79], [9.88, 5.89, 5.73], [9.88, 2.01, 6.66], [8.46, 4.29, 7.54], [8.46, 0.42, 8.48], [9.88, 2.72, 9.39], [8.46, 4.95, 10.3], [8.39, 1.2, 11.14], [9.89, 3.27, 12.3], [8.52, 5.62, 12.91], [8.52, 1.63, 14.29], [8.55, 5.42, 15.52], [9.97, 3.16, 16.2], [8.59, 0.88, 17.17], [8.55, 4.77, 18.18], [9.96, 2.52, 19.02], [8.54, 0.26, 19.96], [8.53, 4.14, 20.9], [9.93, 1.9, 21.79], [9.93, 5.78, 22.73], [8.5, 3.52, 23.66], [9.91, 1.28, 24.51], [9.9, 5.13, 25.47], [12.71, 5.16, 2.98], [12.7, 1.34, 3.92], [11.29, 3.59, 4.79], [12.7, 5.89, 5.72], [12.7, 2.01, 6.66], [11.29, 4.29, 7.54], [11.29, 0.41, 8.48], [12.72, 2.73, 9.39], [11.28, 4.95, 10.29], [11.38, 1.16, 11.15], [12.72, 3.31, 12.32], [11.31, 5.6, 12.91], [11.36, 1.63, 14.27], [11.42, 5.42, 15.51], [12.79, 3.14, 16.23], [11.36, 0.88, 17.16], [11.38, 4.77, 18.18], [12.77, 2.51, 19.02], [11.36, 0.26, 19.96], [11.35, 4.15, 20.9], [12.76, 1.89, 21.78], [12.75, 5.78, 22.72], [11.32, 3.52, 23.66], [12.73, 1.28, 24.51], [12.72, 5.13, 25.47], [3.07, 4.45, 13.64]]}, "notes_on_the_results": {"doubts": ["For O as an interstitial, at the boundary: at its highest point along [11-6] the two sides have sheared by 0.5 Å, which one defect couldn't do to a wide boundary, so that barrier may depend on the cell's width."]}, "run_times": ["search for forms and paths on the learned potential PET-MAD, 21 runs (108 to 151 atoms): 3 to 3,821 s each on 8 vCPUs (AMD EPYC, Intel Xeon).", "search for forms and paths on the learned potential PET-MAD (151 atoms): 8,532 s on 16 vCPUs (AMD EPYC).", "force constants on the learned potential PET-MAD, from which DFT's optimiser starts, 13 runs (150 to 151 atoms): 43 to 301 s each on 8 vCPUs (AMD EPYC, Intel Xeon).", "r²SCAN relaxations of forms, paths and saddles in the DFT code, 18 runs (150 to 151 atoms): 13 to 191 s each on one H100.", "r²SCAN single point, with a search for lower electronic states, in the DFT code, 13 runs (150 to 151 atoms): 21 to 29 s each on one H100.", "PBEsol stresses of the perfect crystal, for its lattice, in the DFT code (1 atoms): 4 s on 16 vCPUs (AMD EPYC).", "PBEsol single point, with a search for lower electronic states, in the DFT code, 6 runs (150 to 151 atoms): 17 to 26 s each on one H100.", "RPBE stresses of the perfect crystal, for its lattice, in the DFT code (1 atoms): 4 s on 16 vCPUs (AMD EPYC).", "RPBE single point, with a search for lower electronic states, in the DFT code, 6 runs (150 to 151 atoms): 17 to 24 s each on one H100.", "r²SCAN relaxations of forms, paths and saddles in the DFT code, 3 runs (108 to 109 atoms): 75 to 111 s each on 8 vCPUs (AMD EPYC).", "r²SCAN single point, with a search for lower electronic states, in the DFT code (108 atoms): 71 s on 16 vCPUs (AMD EPYC).", "PBEsol single point, with a search for lower electronic states, in the DFT code (108 atoms): 12 s on one H200.", "RPBE single point, with a search for lower electronic states, in the DFT code (108 atoms): 12 s on one H200.", "r²SCAN single point, with a search for lower electronic states, in the DFT code, 3 runs (108 to 109 atoms): 133 to 138 s each on 8 vCPUs (AMD EPYC).", "PBEsol single point, with a search for lower electronic states, in the DFT code, 3 runs (108 to 109 atoms): 65 to 68 s each on 8 vCPUs (AMD EPYC).", "RPBE single point, with a search for lower electronic states, in the DFT code, 3 runs (108 to 109 atoms): 69 to 82 s each on 8 vCPUs (AMD EPYC)."]}